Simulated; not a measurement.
{"property": "binding energies and charge levels of a defect pair", "host": "monoclinic ZrO₂", "formula": "ZrO2", "space_group": "P2_1/c", "defect": "Ge on a site of Zr next to Ta on a site of Zr", "symbol": "Ge_Zr–Ta_Zr", "method": "The defects' values and the gaps are calculated by DFT, and not measured. The main ones are the hybrid HSE06's, with PBE0's and r²SCAN's beside them where those were obtained. The program is the DFT code, a plane-wave PAW code, at 420 eV, with one mean-value k-point in each supercell. In every functional the cell is held at r²SCAN's lattice, and the host's sites and the distances between them are r²SCAN's. At each charge r²SCAN relaxed many starts in the small cell (sites, bonds made or broken, spins and random moves), and the best of those in the main cell. HSE06 then relaxed the best few at the charges that might be stable, with further starts where a carrier might settle on one atom. PBE0, whose gap is wider, relaxed HSE06's lowest states again. Charged cells have Kumagai and Oba's correction (Phys. Rev. B 89, 195205), by our own code, with the static permittivity. Band edges are the perfect crystal's in the same functional, a hybrid's from a coarse mesh plus r²SCAN's change to a fine one, and they aren't shifted to the measured gap. As a check of the size, r²SCAN's lowest structures were relaxed again in the large cell. There is no spin–orbit coupling, dispersion term or vibrational energy. Each run's spin is collinear and fixed. Open shells with no net spin were tried only on dangling bonds in a covalent crystal, or where some moments had turned over by themselves. Holes on separate anions were mostly tried only with parallel spins, so their net spin is undecided.", "known_error": "Against 60 measured levels of pairs, most of them in Si and none a deep one in an oxide, this method's HSE06 missed by 0.09 eV on average and by at most 0.42, so close levels or spins may be in the wrong order, and 14 of the 60 came out metastable or at or beyond a band's edge. Against 18 measured binding energies HSE06 missed by 0.21 eV on average and by at most 0.74, nearly always binding too strongly. Other functionals' values weren't checked against measurements. Levels in wide-gap oxides and nitrides are probably less sure, since they move with the share of exact exchange. The large cell moved about 95% of r²SCAN's levels and bindings by 0.09 eV or less, though it tends to move a layered host's further. Searching 61 defects again, with three times the random moves, found a lower state in HSE06 for 5 of them, by 0.2 to 0.5 eV, and at 7 of 183 stable charges.", "definitions": "The two parts are nearest neighbours of their kinds of site, and an interstitial lies beside its partner or on an atom beside it. A binding energy is the separate parts' energy less the pair's, so it's positive where they attract. At a fixed charge the parts share it in the cheapest way that their counted states allow, which may leave a hole (h⁺) or an electron (e⁻) to the crystal. At a given Fermi level each has its own stable charge, and electrons come and go at that level. A neutral defect is the lowest of its neutral state and its charged ones with their carriers given to the crystal, at the band's edge or self-trapped. Each charge has the lowest sites, shape and spin that were found for it, so a level may join states on unlike sites. Levels are thermodynamic. Stable charges, structures and unlabelled values are HSE06's. A level at or just beyond an edge is of a localised state, and may lie inside the real gap, above all where HSE06's is too narrow. Another functional's values are for the same charges, from its own valence band, and may lie outside its own gap. They're left out where no such state was obtained in it, or its lowest isn't counted. A state isn't counted if a carrier has over 30% of its weight spread on the far half of the atoms, so shallow, hydrogen-like levels are missing, and such a donor or acceptor shows as charged across the gap. Nor is one in which the host breaks down at an extreme charge, by joining its anions with more holes than the parts bring or by further atoms leaving their sites, though most that have a milder charge's shape do count, as do most pairs with v_O at +2. Such states weren't searched in full. A state's energy is its cell's less the perfect cell's, with its electrons exchanged at the valence band's top and no reservoir for its atoms. Its nearest atoms are in Å from its middle. An atom's moment is the spin in its share of the cell, which can be a neighbour's dangling bond's. A small v is a vacancy.", "notes_with_values_in_HSE06_unless_they_name_another_method": ["Some of these results are doubtful; see the notes after them."], "band_gap_eV": {"HSE06": 5.21, "PBE0": 5.97, "r2SCAN": 4.16}, "binding_energies": {"at_fixed_charge": [{"reaction": "Ge_Zr(+1) + Ta_Zr(+1) → Ge_Zr–Ta_Zr(+2)", "binding_eV": {"HSE06": -0.07, "PBE0": -0.07, "r2SCAN": -0.09, "r2SCAN_in_the_large_cell": -0.09}}, {"reaction": "Ge_Zr(0) + Ta_Zr(+1) → Ge_Zr–Ta_Zr(+1)", "binding_eV": {"HSE06": 0.2, "PBE0": 0.2, "r2SCAN": 0.2, "r2SCAN_in_the_large_cell": 0.2}}, {"reaction": "Ge_Zr(-2) + Ta_Zr(+1) → Ge_Zr–Ta_Zr(-1)", "binding_eV": {"HSE06": 0.45, "PBE0": 0.46, "r2SCAN": 0.45, "r2SCAN_in_the_large_cell": 0.46}}, {"reaction": "Ge_Zr(-2) + Ta_Zr(0) → Ge_Zr–Ta_Zr(-2)", "binding_eV": {"HSE06": 0.12, "PBE0": 0.12, "r2SCAN": 0.12, "r2SCAN_in_the_large_cell": 0.1}}], "by_fermi_level_in_HSE06": [{"fermi_level": "the host's own trapped hole's", "reaction": "Ge_Zr(+1) + Ta_Zr(+1) → Ge_Zr–Ta_Zr(+2)", "binding_eV": {"HSE06": -0.07}}, {"fermi_level": "mid-gap", "reaction": "Ge_Zr(0) + Ta_Zr(+1) → Ge_Zr–Ta_Zr(+1)", "binding_eV": {"HSE06": 0.2}}, {"fermi_level": "the conduction band's bottom", "reaction": "Ge_Zr(-2) + Ta_Zr(0) → Ge_Zr–Ta_Zr(-2)", "binding_eV": {"HSE06": 0.12}}], "between_neutral_defects_in_HSE06": {"binding_eV": {"HSE06": 0.92}, "with_their_carriers_in_the_crystal": []}, "further_apart_in_r2SCAN": {"charge": 1, "about": "Some pairings beyond nearest neighbours, on the nearest pair's kinds of site, each relaxed once at its spin, with no search. A negative energy means that it's bound more strongly.", "pairings": [{"sites_apart_Å": 4.56, "energy_above_the_nearest_pair_eV": {"r2SCAN": 0.19}}]}}, "stable_charges_in_HSE06": [2, 1, -1, -2], "charge_transition_levels": [{"transition": "(+2/+1)", "above_valence_band_eV": {"HSE06": 0.31, "PBE0": 0.7, "r2SCAN": -0.26, "r2SCAN_in_the_large_cell": -0.26}, "below_conduction_band_in_HSE06_eV": 4.89}, {"transition": "(+1/-1)", "above_valence_band_eV": {"HSE06": 3.58, "PBE0": 3.97, "r2SCAN": 2.91, "r2SCAN_in_the_large_cell": 2.92}, "below_conduction_band_in_HSE06_eV": 1.63}, {"transition": "(-1/-2)", "above_valence_band_eV": {"HSE06": 4.9, "PBE0": 5.3, "r2SCAN": 4.2, "r2SCAN_in_the_large_cell": 4.22}, "below_conduction_band_in_HSE06_eV": 0.31}], "levels_of_metastable_charges_between": [{"transition": "(+1/0)", "above_valence_band_eV": {"HSE06": 3.84, "r2SCAN": 3.13}, "below_conduction_band_in_HSE06_eV": 1.36}, {"transition": "(0/-1)", "above_valence_band_eV": {"HSE06": 3.32, "r2SCAN": 2.7}, "below_conduction_band_in_HSE06_eV": 1.89}], "parts_alone": {"Ge_Zr": {"stable_charges_in_HSE06": [1, 0, -2], "charge_transition_levels": [{"transition": "(+1/0)", "above_valence_band_eV": {"HSE06": 0.58, "PBE0": 0.96, "r2SCAN": 0.04, "r2SCAN_in_the_large_cell": 0.03}, "below_conduction_band_in_HSE06_eV": 4.63}, {"transition": "(0/-2)", "above_valence_band_eV": {"HSE06": 3.71, "PBE0": 4.09, "r2SCAN": 3.04, "r2SCAN_in_the_large_cell": 3.05}, "below_conduction_band_in_HSE06_eV": 1.5}], "levels_of_metastable_charges_between": [{"transition": "(0/-1)", "above_valence_band_eV": {"HSE06": 3.96, "PBE0": 4.35, "r2SCAN": 3.24, "r2SCAN_in_the_large_cell": 3.25}, "below_conduction_band_in_HSE06_eV": 1.25}, {"transition": "(-1/-2)", "above_valence_band_eV": {"HSE06": 3.46, "PBE0": 3.84, "r2SCAN": 2.84, "r2SCAN_in_the_large_cell": 2.84}, "below_conduction_band_in_HSE06_eV": 1.75}]}, "Ta_Zr": {"stable_charges_in_HSE06": [1, 0], "charge_transition_levels": [{"transition": "(+1/0)", "above_valence_band_eV": {"HSE06": 4.57, "PBE0": 4.96, "r2SCAN": 3.87, "r2SCAN_in_the_large_cell": 3.87}, "below_conduction_band_in_HSE06_eV": 0.64}]}}, "states": [{"method": "HSE06", "charge": 2, "stable_for_fermi_levels_eV": [0.0, 0.31], "net_spin_μB": 1, "structure": "One Ge lies 0.41 Å from a 7-fold site of Zr, with 6 O at 1.84 to 2.19 Å. One Ta lies on a 7-fold site of Zr, with 7 O at 1.94 to 2.25 Å. Those two atoms are 3.91 Å apart. Its largest moments, in μB, are 0.88 on O.", "energy_eV": {"HSE06": -5851.282}, "of_which_Kumagai_Oba_correction_eV": 0.126, "nearest_atoms": ["Ge 0.18 1.22 -1.52", "Ta -0.18 -1.22 1.52", "O -1.45 2.07 -1.53", "O 0.88 2.13 0.00", "O 1.20 2.51 -2.48", "O -0.58 0.34 -3.03", "O 1.58 -0.02 -1.97", "O 1.38 -0.37 0.74", "O -1.39 0.19 2.06", "O 0.40 -2.64 2.79", "O -1.84 -2.27 1.07", "O 0.80 -0.20 3.13", "O -0.87 -0.36 -0.44", "O 0.77 -2.75 0.22"], "next_state_found": {"method": "HSE06", "higher_by_eV": {"HSE06": 0.03}, "net_spin_μB": 1, "structure": "One Ge lies on a 7-fold site of Zr, with 6 O at 1.86 to 2.15 Å. One Ta lies on a 7-fold site of Zr, with 7 O at 1.93 to 2.22 Å. Those two atoms are 3.15 Å apart. Its largest moments, in μB, are 0.77 on O and 0.10 on O."}}, {"method": "HSE06", "charge": 1, "stable_for_fermi_levels_eV": [0.31, 3.58], "net_spin_μB": 0, "structure": "One Ge lies on a 7-fold site of Zr, with 6 O at 1.86 to 2.25 Å. One Ta lies on a 7-fold site of Zr, with 7 O at 1.94 to 2.30 Å. Those two atoms are 3.55 Å apart.", "energy_eV": {"HSE06": -5850.967}, "of_which_Kumagai_Oba_correction_eV": -0.011, "nearest_atoms": ["Ge 0.13 1.08 -1.40", "Ta -0.13 -1.08 1.40", "O -1.39 2.13 -1.57", "O -0.75 -0.33 -0.47", "O 0.94 2.16 -0.05", "O -0.52 0.38 -3.07", "O -1.33 0.28 2.09", "O 1.50 -0.31 0.70", "O 1.65 0.04 -2.03", "O -1.75 -2.19 1.03", "O 0.48 -2.53 2.71", "O 0.89 -0.09 3.07", "O 1.33 2.61 -2.53", "O 0.90 -2.71 0.15"], "next_state_found": {"method": "HSE06", "higher_by_eV": {"HSE06": 0.04}, "net_spin_μB": 0, "structure": "One Ge lies on a 7-fold site of Zr, with 6 O at 1.86 to 2.20 Å. One Ta lies on a 7-fold site of Zr, with 7 O at 1.95 to 2.23 Å. Those two atoms are 3.75 Å apart."}}, {"method": "HSE06", "charge": 0, "stable_for_fermi_levels_eV": null, "net_spin_μB": 1, "structure": "One Ge lies 0.40 Å from a 7-fold site of Zr, with 3 O at 1.84 to 1.86 Å. One Ta lies on a 7-fold site of Zr, with 7 O at 1.96 to 2.25 Å. Those two atoms are 3.90 Å apart. Its largest moments, in μB, are 0.48 on Ge.", "energy_eV": {"HSE06": -5847.125}, "of_which_Kumagai_Oba_correction_eV": 0}, {"method": "HSE06", "charge": -1, "stable_for_fermi_levels_eV": [3.58, 4.9], "net_spin_μB": 0, "structure": "One Ge lies 0.30 Å from a 7-fold site of Zr, with 3 O at 1.94 to 2.02 Å. One Ta lies on a 7-fold site of Zr, with 7 O at 1.95 to 2.27 Å. Those two atoms are 3.60 Å apart.", "energy_eV": {"HSE06": -5843.805}, "of_which_Kumagai_Oba_correction_eV": 0.155, "nearest_atoms": ["Ge 1.26 -1.27 0.24", "Ta -1.26 1.27 -0.24", "O 2.84 -2.35 0.48", "O -0.84 0.03 1.21", "O 2.20 0.24 -0.58", "O -2.94 0.24 -0.52", "O -2.43 2.72 0.46", "O 1.75 -0.58 2.08", "O -0.36 -0.04 -1.58", "O 0.22 2.42 -1.16", "O -2.08 2.03 -2.08", "O -0.12 2.39 1.37", "O 0.17 -2.94 -1.42", "O -0.31 -3.01 1.48"]}, {"method": "HSE06", "charge": -2, "stable_for_fermi_levels_eV": [4.9, 5.21], "net_spin_μB": 1, "structure": "One Ge lies 0.34 Å from a 7-fold site of Zr, with 3 O at 1.95 to 2.03 Å. One Ta lies on a 7-fold site of Zr, with 7 O at 2.01 to 2.25 Å. Those two atoms are 3.09 Å apart. Its largest moments, in μB, are 0.64 on Ta.", "energy_eV": {"HSE06": -5838.907}, "of_which_Kumagai_Oba_correction_eV": 0.433, "nearest_atoms": ["Ge -1.11 0.26 -1.04", "Ta 1.11 -0.26 1.04", "O -0.20 1.76 -1.89", "O 0.54 -0.80 -0.80", "O -0.56 0.93 0.78", "O -0.12 -1.70 1.77", "O 1.69 1.24 2.46", "O 2.72 -1.36 0.09", "O 2.17 -1.28 2.68", "O 2.17 1.32 -0.16", "O -3.15 1.45 -0.01", "O -2.22 -1.45 -2.74", "O -2.69 -1.51 0.16", "O -2.68 1.39 -2.96"], "next_state_found": {"method": "HSE06", "higher_by_eV": {"HSE06": 0.05}, "net_spin_μB": 1, "structure": "One Ge lies 0.32 Å from a 7-fold site of Zr, with 3 O at 1.94 to 2.01 Å. One Ta lies on a 7-fold site of Zr, with 7 O at 2.02 to 2.29 Å. Those two atoms are 3.64 Å apart. Its largest moments, in μB, are 0.62 on Ta."}}, {"method": "HSE06", "charge": -3, "stable_for_fermi_levels_eV": null, "net_spin_μB": 0, "structure": "One Ge lies 0.35 Å from a 7-fold site of Zr, with 3 O at 1.94 to 1.98 Å. One Ta lies on a 7-fold site of Zr, with 7 O at 2.02 to 2.28 Å. Those two atoms are 3.60 Å apart.", "energy_eV": {"HSE06": -5833.415}, "of_which_Kumagai_Oba_correction_eV": 0.883}, {"method": "HSE06", "charge": -4, "stable_for_fermi_levels_eV": null, "net_spin_μB": 1, "structure": "One Ta lies on a 7-fold site of Zr, with 7 O at 1.96 to 2.24 Å. One Ge lies between the sites, with 2 O at 1.89 to 1.91 Å and 1 Zr at 2.83 Å. A 7-fold site of Zr is empty, 4.02 Å from the Ta and 1.67 Å from the Ge. Those two atoms are 3.41 Å apart. Its largest moments, in μB, are 0.63 on Ta.", "energy_eV": {"HSE06": -5827.09}, "of_which_Kumagai_Oba_correction_eV": 1.438}, {"method": "HSE06", "charge": -5, "stable_for_fermi_levels_eV": null, "net_spin_μB": 0, "structure": "One Ge lies 0.45 Å from a 7-fold site of Zr, with 3 O at 1.95 to 1.96 Å. One Ta lies 0.32 Å from a 7-fold site of Zr, with 7 O at 2.07 to 2.24 Å. Those two atoms are 3.18 Å apart.", "energy_eV": {"HSE06": -5822.172}, "of_which_Kumagai_Oba_correction_eV": 2.071}], "search": {"charges_tried": [-5, -4, -3, -2, -1, 0, 1, 2, 3], "r2SCAN_relaxations_in_the_small_cell": 499, "r2SCAN_relaxations_in_the_main_cell": 66, "HSE06_relaxations": 26}, "host_crystal": {"lattice": "relaxed in r²SCAN", "primitive_cell_Å": ["5.1540 0.0000 -0.0098", "0.0000 5.2256 0.0000", "-0.8618 0.0000 5.2606"], "atoms_Å": ["Zr 0.9036 0.2201 1.5249", "Zr 3.3885 5.0055 3.7259", "Zr 3.8195 2.8328 1.0956", "Zr 0.4727 2.3927 4.1552", "O -0.1904 3.8812 2.7459", "O 4.4826 1.3444 2.5049", "O 4.0516 1.2684 5.1352", "O 0.2405 3.9572 0.1156", "O 1.6574 0.8734 3.4432", "O 2.6348 4.3522 1.8076", "O 2.2039 3.4861 4.4379", "O 2.0883 1.7394 0.8129"], "static_permittivity_in_r2SCAN_xx_yy_zz": [22.5, 21.0, 16.8], "supercells": {"small": {"atoms": 72, "nearest_image_Å": 9.6}, "main": {"atoms": 144, "nearest_image_Å": 12.5, "matrix": [[-1, -2, -1], [1, -2, 1], [-2, 1, 1]], "k_point": [0.23, -0.23, 0.208]}, "large": {"atoms": 288, "nearest_image_Å": 16}}}, "notes_on_the_results": {"notes_with_values_in_HSE06_unless_they_name_another_method": ["Ge_Zr–Ta_Zr(-2) has more electrons than such parts usually hold, near the conduction band, so some may be the host's own.", "Ge_Zr–Ta_Zr(+3) has a state in which atoms of the host have joined or left their sites to take the further holes, which isn't counted. It would lie under the less positive charges for a Fermi level below 0.69 eV.", "Ta_Zr(+3) has a state in which atoms of the host have joined or left their sites to take the further holes, which isn't counted. It would lie under the less positive charges for a Fermi level below 0.52 eV.", "In HSE06 the host traps a hole by itself, 0.17 eV from the band's edge, so a further one that a defect holds no more than 0.05 eV deeper isn't counted."]}, "run_times": ["search of many r²SCAN relaxations, four at a time, in the small cell, 12 runs (72 atoms): 650 to 1,563 s each on 16 vCPUs (AMD EPYC).", "r²SCAN relaxation, in the main cell, 68 runs: 39 to 247 s each on 8 vCPUs (AMD EPYC, Intel Xeon).", "HSE06 band edges, in the primitive cell (12 atoms): 15 s on 32 vCPUs (AMD EPYC).", "r²SCAN band edges, in the primitive cell, 2 runs (12 atoms): 4 to 33 s each on 32 vCPUs (AMD EPYC).", "HSE06 relaxation, in the main cell, 27 runs: 6 to 25 s each on one H100.", "r²SCAN relaxation, in the large cell, 5 runs: 4 to 11 s each on one H100.", "PBE0 relaxation, in the main cell, 5 runs: 5 to 10 s each on one H100.", "PBE0 band edges, in the primitive cell (12 atoms): 13 s on 32 vCPUs (AMD EPYC)."]}